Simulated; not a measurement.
{"material": "amorphous SiO₂/largely crystalline HfO₂ with an oxide layer of Eu, at 3.6×10¹⁴ cations/cm²", "family": "thinner and thicker dipole layers between amorphous silica and largely crystalline hafnia", "design": {"dopant": "Eu", "codopant": null, "share": 50, "cations": 4}, "added_cations_1e14_per_cm2": {"Eu": 3.63}, "method": "Learned potentials made this structure. NEP89 quenched the two films, and PET-MAD relaxed them, and then, with every mass set to 25 u, melted the middle of the stack at 5000 K, held it at 3200 K for 4.5 ps, cooled it to 1400 K in 9 ps and then to 100 K, and relaxed it. r²SCAN in VASP at 420 eV (PAW, Γ point, dipole correction) then relaxed it for up to 12 steps, towards 0.12 eV/Å. Atoms tagged 0 stayed where the potentials put them, and those tagged 2 moved as one body. A threshold shift is the vacuum step of a blank, which is the same stack with a layer of HfO₂, less this stack's. The learned potential is poor for open 4f shells, so it melted Y in place of Eu, and only the DFT relaxation tells the two apart. There Eu is trivalent, with its 4f electrons held in the core, so their levels are left out of the gap. Our DFT code has no PAW file of Eu, Gd or Yb with 4f in the core, so VASP calculated these cells. The undoped ones are our DFT code's. The blank's layer has as many cations as this one. What HSE06 adds to the blank is taken from a blank with eight. No cell was tested for whether bonds still join the silica to the hafnia.", "check_against_measurements": "At this dose the method failed its check. With La, Al and Y, mean shifts from the blank were 0.165 V off, where predicting no shift gives 0.166, though the three came out in the measured order. From the stack with no layer, which wasn't the check's zero, they were 0.05 V off. The measured values were interpolated or scaled from other doses, and the other elements and quantities are unchecked at this one. No measured shift was compared for Eu.", "limits": "There is no silicon channel, gate metal or fixed charge, and the layer was put at the interface by hand. The potentials have no explicit long-range electrostatics. PET-MAD's energies favour large dipoles more than r²SCAN's do, so it probably exaggerates differences between layers. The slab's free faces can set its gap. The melt's height is fixed by an assumed volume for each oxide, which the added thickness mostly repeats.", "note": "This is one small glass. Its step scatters from glass to glass by 0.6 to 1.2 V, depending on the layer, so only the mean of many is a prediction. A state's shares are of its weight inside VASP's PAW spheres, and another division would give other shares.", "zero_of_the_shifts": "The blank only adds HfO₂ to HfO₂, which should shift nothing, yet its vacuum step lies 0.21 ± 0.05 V from that of the stack with no layer, for an unknown cause. So the zero of these shifts is unsure by about that much, and those from the blank were mostly more negative than the measured ones.", "threshold_shift_of_all_cells_V": {"mean": -0.26, "standard_error": 0.078, "cells": 127, "mean_from_the_stack_with_no_layer": -0.049}, "r2SCAN": {"vacuum_step_hafnia_less_silica_eV": -1.793, "slab_gap_eV": 3.398, "highest_filled_state_shares": {"O": 0.97, "Si": 0.02, "Hf": 0.0, "Eu": 0.01}, "lowest_empty_state_shares": {"O": 0.14, "Si": 0.0, "Hf": 0.86, "Eu": 0.0}, "threshold_shift_V": 1.108, "largest_force_left_eV_per_angstrom": 0.189, "dopants": {"Eu": {"effective_coordination_number": 5.5, "oxygen_bond_angstrom": 2.295, "share_of_its_oxygens_on_Si": 0.61, "share_of_its_oxygens_on_Hf": 0.48}}, "Si_O_Si_bridges": 41, "oxygens_on_one_Si": 14, "O_O_bonds": 0}, "structure_from_the_learned_potentials": {"cell_angstrom": [10.5, 10.5, 28.0], "elements": "O O O Si O Si Si Si O O O O O O Si O Si Si O O O O O O Si O Si O O Si Si Si O Si O O O Si Si O O O O O O O O Si O O O Si O Si O O O O O O Si O Si O Si O Si O Si O Si O O O O O O O Hf O O O O O O Hf Hf Hf O Hf O Hf O O Hf O O O O O O O O O O Hf O O Hf O O O O Hf O Hf Hf O O O O Hf O Hf O O Hf O O O Hf Hf O O Hf Hf Hf Hf O Hf Hf O O Hf O O O O O Eu Eu O Eu Eu", "tags": "1010001111111110011110001100010101011111001110111010111000000010011100001121121121221222111112221212112112221122111122222121122111112122222122211111111111", "positions_angstrom": [[5.238, 7.654, 11.396], [4.009, 0.845, 5.825], [0.007, 2.179, 13.144], [4.506, 9.771, 5.94], [3.148, 3.468, 6.292], [2.521, 4.906, 6.889], [3.362, 4.787, 9.873], [8.803, 3.008, 9.317], [5.573, 9.904, 12.701], [9.255, 6.799, 12.305], [8.448, 5.819, 16.91], [0.989, 0.342, 11.554], [2.404, 5.558, 10.991], [7.6, 8.78, 11.647], [4.175, 9.641, 13.459], [4.399, 2.02, 8.185], [7.486, 9.611, 6.132], [3.973, 1.833, 9.775], [2.482, 1.919, 13.324], [3.052, 0.458, 9.941], [5.836, 9.751, 9.933], [7.993, 0.663, 5.99], [10.472, 0.589, 6.375], [8.596, 8.468, 5.717], [6.049, 9.093, 11.408], [7.362, 6.364, 10.564], [9.773, 7.464, 6.273], [3.448, 8.718, 5.229], [9.188, 4.302, 8.402], [1.118, 0.964, 13.026], [3.411, 1.947, 6.888], [8.438, 7.483, 11.165], [0.634, 7.739, 5.384], [9.803, 3.339, 12.127], [2.069, 1.305, 7.546], [3.049, 9.608, 12.249], [1.27, 6.817, 13.329], [7.139, 5.855, 15.814], [1.817, 5.486, 12.541], [7.372, 3.156, 9.926], [2.666, 6.396, 6.181], [0.243, 10.16, 8.77], [9.484, 8.127, 10.146], [3.069, 3.218, 10.052], [0.341, 4.606, 12.554], [9.349, 5.873, 6.2], [5.123, 1.866, 10.837], [2.196, 9.959, 10.88], [1.578, 8.623, 10.116], [8.902, 1.745, 8.268], [3.841, 8.415, 14.401], [9.834, 4.478, 6.914], [4.94, 5.203, 10.349], [3.951, 2.084, 14.122], [9.918, 2.922, 10.566], [1.863, 9.152, 7.069], [10.144, 7.732, 7.85], [6.03, 9.548, 5.359], [9.42, 3.087, 6.109], [0.948, 4.583, 7.063], [9.185, 1.55, 6.668], [3.348, 5.159, 8.246], [5.781, 6.617, 10.267], [7.209, 9.273, 7.694], [2.166, 7.961, 5.955], [5.15, 2.812, 13.468], [0.155, 8.593, 9.19], [2.679, 4.662, 13.609], [1.078, 0.036, 7.43], [4.611, 9.432, 7.538], [5.838, 8.989, 8.492], [5.655, 7.423, 8.881], [8.317, 0.727, 18.932], [3.039, 7.645, 18.904], [1.64, 4.234, 22.719], [5.719, 2.354, 17.197], [5.826, 0.677, 19.126], [4.079, 0.725, 22.769], [9.705, 0.69, 17.482], [4.178, 0.474, 14.518], [1.675, 2.487, 20.762], [7.744, 6.358, 14.458], [1.639, 0.734, 22.715], [6.892, 7.728, 22.72], [0.475, 0.707, 19.086], [5.516, 4.228, 21.246], [0.268, 4.23, 21.243], [8.185, 5.977, 22.343], [0.552, 4.125, 19.096], [7.142, 2.429, 18.623], [10.131, 4.507, 15.314], [2.099, 5.816, 18.605], [3.123, 9.145, 16.881], [4.082, 4.227, 22.77], [5.516, 0.726, 21.246], [9.329, 0.73, 22.771], [0.58, 5.985, 17.383], [1.677, 9.478, 20.761], [6.247, 6.746, 16.868], [9.332, 4.229, 22.769], [0.589, 9.497, 17.052], [0.484, 7.91, 19.092], [9.648, 2.481, 20.953], [2.966, 0.775, 18.455], [8.293, 4.242, 18.855], [8.183, 9.476, 22.345], [9.653, 9.482, 20.956], [4.4, 2.476, 20.956], [7.123, 9.5, 18.638], [3.053, 3.919, 18.355], [6.926, 5.979, 20.76], [9.651, 5.979, 20.95], [8.651, 2.42, 17.11], [4.697, 4.091, 16.974], [5.735, 7.688, 19.142], [9.786, 4.188, 17.377], [8.182, 2.478, 22.346], [4.401, 9.476, 20.953], [6.928, 9.473, 20.762], [6.891, 4.231, 22.716], [1.641, 7.727, 22.713], [1.919, 9.407, 18.601], [1.677, 5.975, 20.757], [9.734, 6.137, 14.053], [8.352, 3.688, 12.64], [4.402, 5.976, 20.953], [0.265, 0.732, 21.246], [6.238, 4.536, 15.776], [1.0, 10.455, 14.249], [5.721, 4.409, 18.836], [9.81, 7.806, 17.388], [1.814, 2.396, 18.687], [9.333, 7.727, 22.766], [8.589, 9.536, 17.103], [0.268, 7.728, 21.241], [5.52, 7.726, 21.246], [2.932, 5.976, 22.342], [2.931, 2.478, 22.344], [4.081, 7.726, 22.77], [7.182, 6.002, 18.702], [2.933, 9.475, 22.344], [6.925, 2.477, 20.763], [6.888, 0.727, 22.716], [4.517, 7.758, 17.449], [3.531, 2.736, 15.631], [10.201, 7.564, 15.371], [8.304, 7.687, 18.81], [0.711, 2.476, 16.966], [3.615, 5.946, 17.037], [6.32, 3.413, 11.714], [1.677, 8.542, 14.916], [5.789, 9.386, 17.129], [1.38, 3.403, 14.772], [4.508, 0.562, 16.927]]}, "structure_after_r2SCAN": {"cell_angstrom": [10.5, 10.5, 28.0], "elements": "O O O Si O Si Si Si O O O O O O Si O Si Si O O O O O O Si O Si O O Si Si Si O Si O O O Si Si O O O O O O O O Si O O O Si O Si O O O O O O Si O Si O Si O Si O Si O Si O O O O O O O Hf O O O O O O Hf Hf Hf O Hf O Hf O O Hf O O O O O O O O O O Hf O O Hf O O O O Hf O Hf Hf O O O O Hf O Hf O O Hf O O O Hf Hf O O Hf Hf Hf Hf O Hf Hf O O Hf O O O O O Eu Eu O Eu Eu", "tags": "1010001111111110011110001100010101011111001110111010111000000010011100001121121121221222111112221212112112221122111122222121122111112122222122211111111111", "positions_angstrom": [[5.216, 7.542, 11.383], [4.009, 0.845, 5.825], [-0.154, 1.985, 13.018], [4.506, 9.771, 5.94], [3.148, 3.468, 6.292], [2.521, 4.906, 6.889], [3.354, 4.726, 9.842], [8.768, 3.003, 9.291], [5.459, 9.751, 12.71], [9.297, 6.626, 12.1], [8.119, 5.485, 16.66], [0.919, 0.166, 11.433], [2.388, 5.48, 10.944], [7.559, 8.645, 11.746], [4.052, 9.354, 13.404], [4.399, 2.02, 8.185], [7.486, 9.611, 6.132], [3.96, 1.773, 9.759], [2.339, 1.725, 13.164], [3.066, 0.38, 9.949], [5.857, 9.691, 9.968], [7.993, 0.663, 5.99], [10.472, 0.589, 6.375], [8.596, 8.468, 5.717], [6.023, 8.985, 11.431], [7.354, 6.326, 10.464], [9.773, 7.464, 6.273], [3.448, 8.718, 5.229], [9.188, 4.302, 8.402], [0.963, 0.78, 12.905], [3.411, 1.947, 6.888], [8.42, 7.437, 11.09], [0.634, 7.739, 5.384], [9.788, 3.223, 12.047], [2.069, 1.305, 7.546], [2.952, 9.357, 12.178], [1.17, 6.622, 13.237], [6.83, 5.546, 15.551], [1.823, 5.347, 12.489], [7.363, 3.156, 9.963], [2.666, 6.396, 6.181], [0.243, 10.16, 8.77], [9.397, 8.242, 10.118], [3.048, 3.157, 10.029], [0.388, 4.391, 12.503], [9.349, 5.873, 6.2], [5.133, 1.833, 10.792], [2.177, 9.828, 10.804], [1.566, 8.512, 10.006], [8.902, 1.745, 8.268], [3.737, 8.115, 14.34], [9.834, 4.478, 6.914], [4.931, 5.14, 10.305], [3.793, 1.795, 13.995], [9.898, 2.838, 10.499], [1.863, 9.152, 7.069], [10.144, 7.732, 7.85], [6.03, 9.548, 5.359], [9.42, 3.087, 6.109], [0.948, 4.583, 7.063], [9.185, 1.55, 6.668], [3.348, 5.159, 8.246], [5.768, 6.555, 10.217], [7.209, 9.273, 7.694], [2.166, 7.961, 5.955], [5.058, 2.469, 13.416], [0.116, 8.593, 9.169], [2.706, 4.522, 13.54], [1.078, 0.036, 7.43], [4.611, 9.432, 7.538], [5.838, 8.989, 8.492], [5.655, 7.423, 8.881], [7.986, 0.368, 18.651], [2.708, 7.305, 18.636], [1.292, 3.888, 22.44], [5.479, 2.104, 17.013], [5.505, 0.324, 18.866], [3.73, 0.378, 22.49], [9.386, 0.337, 17.213], [3.911, 0.192, 14.42], [1.327, 2.141, 20.484], [7.46, 6.022, 14.183], [1.29, 0.387, 22.437], [6.543, 7.382, 22.441], [0.112, 0.387, 18.824], [5.168, 3.882, 20.967], [-0.08, 3.884, 20.965], [7.836, 5.631, 22.065], [0.208, 3.774, 18.846], [6.885, 2.092, 18.387], [9.86, 4.22, 15.126], [1.793, 5.484, 18.357], [2.8, 8.85, 16.698], [3.733, 3.88, 22.491], [5.168, 0.38, 20.968], [8.981, 0.383, 22.493], [0.278, 5.645, 17.155], [1.329, 9.132, 20.483], [5.926, 6.432, 16.597], [8.984, 3.882, 22.49], [0.26, 9.158, 16.816], [0.148, 7.568, 18.838], [9.299, 2.135, 20.675], [2.597, 0.433, 18.31], [7.954, 3.916, 18.582], [7.834, 9.13, 22.066], [9.304, 9.136, 20.677], [4.051, 2.13, 20.677], [6.815, 9.135, 18.376], [2.72, 3.582, 18.092], [6.578, 5.633, 20.482], [9.302, 5.633, 20.671], [8.359, 2.08, 16.872], [4.426, 3.81, 16.769], [5.394, 7.334, 18.871], [9.466, 3.845, 17.122], [7.833, 2.132, 22.068], [4.053, 9.129, 20.675], [6.579, 9.127, 20.484], [6.543, 3.884, 22.438], [1.292, 7.381, 22.434], [1.583, 9.066, 18.368], [1.329, 5.629, 20.478], [9.436, 5.78, 13.816], [8.418, 3.787, 12.626], [4.053, 5.63, 20.674], [-0.083, 0.386, 20.967], [5.923, 4.231, 15.51], [0.798, 10.286, 14.126], [5.368, 4.137, 18.628], [9.483, 7.462, 17.131], [1.473, 2.072, 18.435], [8.984, 7.38, 22.487], [8.273, 9.181, 16.859], [-0.08, 7.382, 20.962], [5.171, 7.38, 20.968], [2.584, 5.63, 22.063], [2.583, 2.132, 22.066], [3.733, 7.38, 22.491], [6.836, 5.675, 18.436], [2.584, 9.129, 22.065], [6.576, 2.131, 20.485], [6.54, 0.381, 22.438], [4.192, 7.438, 17.162], [3.33, 2.456, 15.49], [9.879, 7.209, 15.15], [7.971, 7.335, 18.549], [0.405, 2.158, 16.722], [3.292, 5.616, 16.784], [6.237, 3.421, 11.765], [1.427, 8.286, 14.752], [5.49, 9.031, 16.896], [1.255, 3.246, 14.642], [4.218, 0.288, 16.811]]}, "run_times": ["melt and quench of 2 cells with the learned potential PET-MAD, 64 runs (154 atoms): 1,886 to 5,614 s each on 4 vCPUs (AMD EPYC, Intel Xeon).", "r²SCAN relaxation in VASP, 127 runs (154 atoms): 874 to 3,984 s each on 16 vCPUs (AMD EPYC, Intel Xeon).", "HSE06 single point in VASP, 4 runs (154 atoms): 1,485 to 1,872 s each on 16 vCPUs (AMD EPYC, Intel Xeon)."]}